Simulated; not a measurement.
{"formula": "Pb3BiV3O12", "space_group": "Cc", "property": "relaxed structure and ground state", "method": {"name": "B3LYP", "program": "dft", "in_general": "The crystal is relaxed with density functional theory in a plane-wave PAW code, using B3LYP, a hybrid functional that was fitted to molecules, with a fifth of exact exchange, with spin. DFT starts from a learned potential's guess (PET-MAD or PET-OMat) where that lies near the starting structure, and from the starting structure too where the guess goes far. A few collinear magnetic orders are tried wherever a moment survives, and the relaxation keeps the starting symmetry unless such an order lowers it. All this is at 0 K, for perfectly ordered crystals, without zero-point energy, spin–orbit coupling, a Hubbard U or long-range dispersion forces. Here r²SCAN relaxes each crystal first and searches its magnetic orders. B3LYP then relaxes it again on a coarser k-mesh, and its energy is corrected to the usual mesh by the change that r²SCAN shows between the two. In HSE06, where we tested it, that leaves an error of about 2 meV per atom in an insulator, and up to 20 in a metal. Where both functionals give a crystal no moments and a gap of over 0.15 eV, and r²SCAN shows that the coarser mesh displaces its structure, that is corrected in the same way.", "caveats": ["Spin–orbit coupling, which is left out, may narrow this gap. In our tests on 266 insulators with bismuth, pooled over methods from PBE and r²SCAN to hybrids and G₀W₀, it took 0.45 eV off the gap in the median, and up to 1.7.", "The real crystal is cubic, with Pb and Bi mixed on one site. This is an ordered model of it."]}, "structure": {"cell": {"a": 11.048, "b": 15.637, "c": 9.548, "beta": 125.33}, "sites": [["Pb", "4a", 0, 0.0004, 0], ["Pb", "4a", 0.0889, 0.415, 0.3352], ["Pb", "4a", 0.0852, 0.2495, 0.6622], ["Bi", "4a", 0.3457, 0.1584, 0.336], ["V", "4a", 0.2538, 0.3724, 0.0882], ["V", "4a", 0.3162, 0.0626, 0.9594], ["V", "4a", 0.4439, 0.3098, 0.7025], ["O", "4a", 0.0486, 0.1188, 0.1777], ["O", "4a", 0.072, 0.3478, 0.9164], ["O", "4a", 0.1559, 0.0792, 0.7662], ["O", "4a", 0.2584, 0.3286, 0.563], ["O", "4a", 0.2608, 0.4048, 0.2621], ["O", "4a", 0.2874, 0.0771, 0.1185], ["O", "4a", 0.3141, 0.454, 0.027], ["O", "4a", 0.3615, 0.2832, 0.1416], ["O", "4a", 0.3808, 0.0409, 0.475], ["O", "4a", 0.4444, 0.1315, 0.9845], ["O", "4a", 0.4782, 0.2084, 0.662], ["O", "4a", 0.49, 0.3197, 0.9054]], "relaxed_in": "B3LYP", "starting_structure": "a calculated one from the Materials Project", "before_relaxation": {"space_group": "Cc", "cell": {"a": 11.003, "b": 15.57, "c": 9.503, "beta": 125.3}, "sites": [["Pb", "4a", 0, 0.0002, 0], ["Pb", "4a", 0.0864, 0.4191, 0.3472], ["Pb", "4a", 0.0964, 0.2487, 0.6815], ["Bi", "4a", 0.3428, 0.1626, 0.3451], ["V", "4a", 0.2538, 0.3735, 0.096], ["V", "4a", 0.3171, 0.0626, 0.9686], ["V", "4a", 0.4443, 0.3114, 0.7163], ["O", "4a", 0.055, 0.116, 0.1949], ["O", "4a", 0.0702, 0.3467, 0.9161], ["O", "4a", 0.1553, 0.0787, 0.7672], ["O", "4a", 0.2532, 0.3279, 0.5711], ["O", "4a", 0.2575, 0.405, 0.2728], ["O", "4a", 0.2792, 0.0784, 0.1244], ["O", "4a", 0.314, 0.4598, 0.0364], ["O", "4a", 0.3662, 0.2824, 0.1552], ["O", "4a", 0.3874, 0.0427, 0.491], ["O", "4a", 0.4486, 0.1339, 0.9962], ["O", "4a", 0.4806, 0.208, 0.675], ["O", "4a", 0.4862, 0.3248, 0.9222]]}}, "values": {"volume_Å3_per_atom": 17.71, "density_g_per_cm3": 5.8, "band_gap_eV": 4.26, "least_direct_gap_eV": 4.36, "magnetic_order": "none"}, "notes_on_the_results": {"notes": ["Relaxed Pb₃BiV₃O₁₂: space group Cc, 38 atoms in the primitive cell, 17.71 Å³ per atom, 5.80 g/cm³", "Neighbours: Pb1 has 6 O at 2.33 to 2.95 Å. Pb2 and Pb3 have 6 O (3 at 2.30 to 2.42 and 3 at 2.78 to 2.95 Å). Bi has 6 O (3 at 2.15 to 2.19 and 3 at 2.68 to 2.78 Å) [BiO₃ trigonal pyramid]. V1, V2 and V3 have 4 O at 1.68 to 1.75 Å [VO₄ tetrahedron]. O1, O8 and O11 have 1 V at 1.71 to 1.73 Å, 1 Pb at 2.35 to 2.42 Å (V–O–Pb 133 to 136°) and 1 Bi at 2.68 to 2.78 Å. O2, O6 and O9 have 1 V at 1.74 to 1.75 Å, 1 Bi at 2.15 to 2.19 Å (V–O–Bi 143 to 145°) and 1 Pb at 2.91 to 2.95 Å. O3, O4, O5, O7, O10 and O12 have 1 V at 1.68 to 1.70 Å and 2 Pb (1 at 2.30 to 2.43 and 1 at 2.72 to 2.95 Å). The shortest Bi–V distance is 3.72 Å and Pb–V 3.76 Å.", "Formation energy: −2.150 eV per atom, from fcc Pb (space group Fm-3m), rhombohedral Bi (space group R-3m), bcc V (space group Im-3m) and O₂ molecules.", "Magnetism: no moments.", "r²SCAN had relaxed the crystal to 16.52 Å³ per atom.", "Band gap (B3LYP): 4.26 eV, indirect, from the zone-boundary point k = (1, 0, −0.5) to the zone-boundary point k = (0, 1, 0). The least direct gap is 4.36 eV, at a point near k = (0.02, 1, −0.42). Spin–orbit coupling, which is left out, may narrow this gap. In our tests on 266 insulators with bismuth, pooled over methods from PBE and r²SCAN to hybrids and G₀W₀, it took 0.45 eV off the gap in the median, and up to 1.7. On this structure r²SCAN's gap is 3.02 eV, and its least direct gap is 3.12 eV. Here k is in the reciprocal axes of the conventional cell."]}, "run_times": {"this_calculation": ["The learned potential PET-OMat, first guess at the structure, which DFT may not use (38 atoms): 11 s on 4 vCPUs (AMD EPYC).", "r²SCAN single point, 3 runs (38 atoms): from 26 s (4×4×4 k-mesh) to 38 s (60 k-points) on 16 vCPUs (AMD EPYC), summing to 96 s.", "r²SCAN single point (38 atoms, 2×2×2 k-mesh): 18 s on 4 vCPUs (AMD EPYC).", "r²SCAN relaxation (38 atoms, 3×3×3 k-mesh, 8 steps): 32 s on 16 vCPUs (AMD EPYC).", "B3LYP relaxation (38 atoms, 2×2×2 k-mesh, 8 steps): 2.1 min on 16 vCPUs (Intel Xeon).", "r²SCAN single point with band energies, 3 runs (38 atoms, 16 k-points): from 18 s (bands at 15 k-points) to 36 s (bands at 62 k-points) on 16 vCPUs (AMD EPYC), summing to 75 s.", "B3LYP single point with band energies (38 atoms, 8 k-points, bands at 2 k-points): 62 s on 16 vCPUs (AMD EPYC).", "Together these used 1.8 vCPU-hours."]}}